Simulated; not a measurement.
{"formula": "La3Ni2O6", "space_group": "I4/mmm", "property": "phonon spectrum", "method": {"name": "harmonic phonons by finite displacements in r²SCAN+U", "program": "The DFT code for the forces and phonopy 4.13 for the interpolation, with our own scripts for the force constants and sums", "known_error": "In our tests of r²SCAN on magnetic insulators, mostly with a U, the highest optical frequency at Γ, without any longitudinal shift, was typically 1% from the measured one and at worst 35% (17 crystals), and the entropy, which lacks the spins' part, up to 22% too low (4)."}, "notes": ["The force constants are from frozen waves at 8 distinct wavevectors, on a superlattice that is at least 11 Å across.", "Its magnetic state has less symmetry than its space group, as has any distortion that comes with it, which can split modes, and where it makes two kinds of one named point, the softer is listed.", "The sums over the modes are given whether or not the crystal survives to each temperature, and leave out anharmonicity, thermal expansion and the spins' part.", "An instability between the calculated wavevectors could be missed, as could a weak one to a uniform strain.", "The Debye temperature is that of a Debye spectrum with the same mean frequency, and can lie far from the usual one, which rests on the sound waves.", "Wavevectors q are in the reciprocal axes of the conventional cell.", "The remaining notes are on the crystal's structure and ground state.", "In our tests on oxides, the gap in r²SCAN with a U missed measured ones by 0.5 eV on average, and was about as often too wide as too narrow.", "r²SCAN+U can choose the wrong magnetic order, or give one to a crystal that really has none."], "caution": "Some of these results are doubtful; see the notes after them.", "values": {"has_imaginary_modes": false, "highest_frequency_cm-1": 601, "optical_frequencies_at_gamma_cm-1": [56, 56, 113, 113, 119, 147, 152, 152, 162, 162, 183, 216, 218, 236, 274, 285, 285, 312, 312, 324, 324, 332, 423, 445, 445, 467, 467, 468, 468, 493], "frequencies_at_zone_boundary_cm-1": {"q = (0, 0, 1)": [37, 37, 37, 37, 91, 100, 116, 116, 150, 150, 153, 163, 163, 167, 173, 228, 291, 296, 296, 296, 296, 315, 329, 329, 389, 423, 445, 445, 467, 467, 468, 468, 543], "q = (1/2, 0, 1/2)": [81, 96, 98, 103, 111, 126, 135, 141, 173, 180, 183, 191, 196, 202, 233, 246, 271, 281, 295, 300, 315, 316, 364, 364, 381, 381, 397, 454, 458, 464, 495, 502, 521], "q = (1/2, 1/2, 0)": [106, 109, 111, 126, 128, 132, 141, 165, 172, 175, 186, 192, 192, 228, 238, 240, 246, 266, 268, 271, 277, 281, 291, 294, 305, 309, 317, 365, 452, 546, 552, 559, 587]}, "dispersion_cm-1": {"(ζ, 0, 0)": {"ζ = 0": [0, 0, 0, 56, 56, 113, 113, 119, 147, 152, 152, 162, 162, 183, 216, 218, 236, 274, 285, 285, 312, 312, 324, 324, 332, 423, 445, 445, 467, 467, 468, 468, 493], "ζ = 1/2*": [80, 96, 98, 102, 111, 132, 133, 138, 172, 180, 186, 192, 196, 200, 233, 245, 275, 281, 287, 307, 313, 316, 364, 365, 380, 381, 397, 454, 458, 464, 497, 500, 521], "ζ = 1": [37, 37, 37, 37, 91, 100, 116, 116, 150, 150, 153, 163, 163, 167, 173, 228, 291, 296, 296, 296, 296, 315, 329, 329, 389, 423, 445, 445, 467, 467, 468, 468, 543]}, "(ζ, ζ, 0)": {"ζ = 0": [0, 0, 0, 56, 56, 113, 113, 119, 147, 152, 152, 162, 162, 183, 216, 218, 236, 274, 285, 285, 312, 312, 324, 324, 332, 423, 445, 445, 467, 467, 468, 468, 493], "ζ = 1/4*": [35, 79, 90, 107, 119, 131, 137, 150, 159, 165, 169, 189, 196, 210, 224, 230, 245, 255, 275, 281, 284, 314, 330, 331, 374, 387, 390, 393, 418, 507, 518, 523, 579], "ζ = 1/2": [106, 109, 111, 126, 128, 132, 141, 165, 172, 175, 186, 192, 192, 228, 238, 240, 246, 266, 268, 271, 277, 281, 291, 294, 305, 309, 317, 365, 452, 546, 552, 559, 587]}, "(0, 0, ζ)": {"ζ = 0": [0, 0, 0, 56, 56, 113, 113, 119, 147, 152, 152, 162, 162, 183, 216, 218, 236, 274, 285, 285, 312, 312, 324, 324, 332, 423, 445, 445, 467, 467, 468, 468, 493], "ζ = 1/2*": [19, 19, 51, 51, 56, 114, 114, 120, 150, 151, 151, 162, 162, 175, 185, 223, 268, 288, 288, 306, 306, 326, 327, 327, 331, 425, 445, 445, 467, 467, 468, 468, 521], "ζ = 1": [37, 37, 37, 37, 91, 100, 116, 116, 150, 150, 153, 163, 163, 167, 173, 228, 291, 296, 296, 296, 296, 315, 329, 329, 389, 423, 445, 445, 467, 467, 468, 468, 543]}}, "density_of_states": {"bin_width_cm-1": 40, "percent_of_modes": [0, 3, 12, 10, 14, 10, 6, 12, 8, 5, 5, 4, 4, 5, 1, 0]}, "mean_frequency_cm-1": 269, "mean_frequency_by_element_cm-1": {"La": 139, "Ni": 210, "O": 354}, "debye_temperature_of_the_mean_frequency_K": 516, "widest_gap_cm-1": 0, "zero_point_energy_meV_per_atom": 50.0, "vibrational_free_energy_meV_per_atom": {"50 K": 50, "100 K": 48, "200 K": 36, "298 K": 15, "600 K": -88, "1000 K": -282}, "vibrational_entropy_J_per_K_mol_atoms": {"50 K": 1.6, "100 K": 6.3, "200 K": 16.3, "298 K": 24.2, "600 K": 40.1, "1000 K": 52.5}, "isochoric_heat_capacity_J_per_K_mol_atoms": {"50 K": 3.8, "100 K": 10.3, "200 K": 18.1, "298 K": 21.3, "600 K": 23.9, "1000 K": 24.6}, "isochoric_specific_heat_at_298_K_J_per_g_K": 0.371, "mean_on_site_force_constant_N_per_m": {"La": 191, "Ni": 176, "O": 130}, "rms_displacement_along_one_axis_at_298_K_Å": null, "rms_displacement_along_one_axis_at_0_K_Å": null, "rms_displacement_by_axis_at_298_K_Å": null}, "structure": {"cell": {"a": 4.036, "c": 19.001}, "sites": [["La", "2a", 0, 0, 0], ["La", "4e", 0, 0, 0.1834], ["Ni", "4e", 0, 0, 0.4274], ["O", "4d", 0, 0.5, 0.25], ["O", "8g", 0, 0.5, 0.083]], "relaxed_in": "r²SCAN+U (U = 2.4 eV on Ni)", "starting_structure": "a measured one from the Crystallography Open Database"}, "ground_state": {"method": "r²SCAN+U", "program": "dft", "energy_above_hull_meV_per_atom": 91, "magnetic_order": "antiferromagnetic"}, "notes_on_the_results": {"notes": ["No Born charges could be had, so the LO–TO splitting is left out near Γ, and the top of each band of modes may be too low. So may the highest frequency, and any gap between the bands may be too wide or not be real.", "No mode is imaginary at the wavevectors that were calculated. Between them the interpolation dips to 15i cm⁻¹ in a few modes, which is probably its own error. Calculated directly at q = (1/8, 1/8, 0), where it gave 15i, the lowest mode is 33 cm⁻¹.", "The zone's boundary is listed only where a wave doubles the cell. The softest mode there has 54% of its kinetic energy on La, 30% on Ni and 16% on O, and moves the atoms mostly perpendicular to c. La moves furthest.", "The spectrum has no gap wider than 6 cm⁻¹.", "The displacements are unsettled and may be far off, and the sums at 50 to 200 K are less sure than the rest, since they rest on the longest waves, which the interpolation makes too soft.", "The forces are those of its calculated antiferromagnetic order at 0 K.", "The dispersion's lines are in the reciprocal axes of the conventional cell, and run from Γ up to the wave that doubles the primitive cell. A point with * is interpolated, which is least sure for the lowest branches, and can make a real mode imaginary. The moments make some equivalent directions unlike. Each line is only one of those, and its indices don't say which. Here the interpolation may well make the lowest modes too soft. Without the LO–TO splitting, its longitudinal modes may be too low at ζ = 0, and any interpolated point is less sure.", "The remaining notes are on the crystal's structure and ground state.", "The lowest calculated mixture of competing phases rests on the fitted energy of Ni, with which that metal's compounds are usually off by 0.1 eV for each of its atoms, and seldom by over 0.3. Alloys and other metal-rich compounds of Ni are left out in r²SCAN+U, and one of them might lower the mixture."]}, "run_times": {"this_property": ["r²SCAN+U single point, 70 runs (spin-polarised): from 16 s (22 atoms, 96 k-points) to 3.0 min (44 atoms, 48 k-points) on 16 vCPUs (AMD EPYC), summing to 1.8 h.", "r²SCAN+U single point, 5 runs (176 atoms, 12 k-points, spin-polarised): 5.0 to 6.9 min each on 32 vCPUs (AMD EPYC), summing to 28 min.", "PBEsol+U single point, 12 runs (22 atoms, spin-polarised): from 15 s (32 k-points) to 2.8 min (36 k-points) on 4 vCPUs (AMD EPYC), summing to 11 min.", "PBEsol+U search for the lowest filling of the orbitals, 3 runs (22 atoms, 15 k-points, spin-polarised, light settings): 29 s to 5.3 min each on 4 vCPUs (AMD EPYC), summing to 9.5 min.", "PBEsol+U relaxation, 4 runs (22 atoms, spin-polarised): from 18 s (36 k-points, 2 steps) to 42 s (128 k-points, 2 steps) on 16 vCPUs (AMD EPYC), summing to 2.0 min.", "PBEsol+U single point with band energies, 3 runs (22 atoms, 128 k-points, spin-polarised): from 36 s (bands at 10 k-points) to 57 s (bands at 63 k-points) on 16 vCPUs (AMD EPYC), summing to 2.4 min.", "PBEsol+U DFPT permittivity and Born charges with their ground state (22 atoms, 72 k-points, 144-point k-mesh for the field's response in a reduced basis, spin-polarised): 8.0 min on 16 vCPUs (AMD EPYC).", "phonopy, phonon spectrum and thermal properties from given force constants (11 atoms): 2 s on 4 vCPUs (AMD EPYC).", "phonopy, phonon density of states from given force constants (11 atoms): 6 s on 4 vCPUs (AMD EPYC).", "phonopy, phonon dispersion from given force constants (11 atoms): 1 s on 4 vCPUs (AMD EPYC).", "Together these used 49 vCPU-hours."]}}